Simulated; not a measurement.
{"material": "CaSi on AlAs(110)", "family": "semiconductors under one contact", "design": {"semiconductor": "AlAs", "face": "(110)", "contact": "CaSi"}, "name": "CaSi on AlAs(110)", "semiconductor": "AlAs", "semiconductor_face": "(110)", "contact": "CaSi", "contact_structure": "CrB type", "contact_space_group": "Cmcm", "spin": "none, so any magnetic order is left out", "terminating_element": null, "segregated_element": null, "method": "Periodic cells of alternating semiconductor and contact, each with two interfaces and its own orientation of the contact, which takes the strain. The learned potential PET-MAD chose each cell's endings and arrangement. Our DFT code then relaxed all but the semiconductor's middle in r²SCAN (PAW, 480 eV). A barrier joins r²SCAN's Fermi level to the bulk's HSE06 band edges through the electrostatic potential in that middle, with spin–orbit coupling in the valence edge. It and the interface energy are means of the cell's two interfaces. The interface energy is against the bulk semiconductor and the strained contact, whose strain energy is the learned potential's, at the chemical potentials given, which are in the middle of any range that is left free, and against the pure element for any added atoms. That with no reservoir has each cell at the potentials that favour it least, of those that the two crystals allow. A relaxation has settled once its forces are under 0.12 eV/Å and the next step promises under 0.03 eV, or once they are under 0.35 eV/Å and two steps have gained under 0.03 eV.", "check_against_measurements": {"summary": "The calculated electron barriers were compared with 84 published values, for cleanly laid metals and a few silicides on 16 semiconductors, and their difference between two semiconductors under one contact was 0.42 eV off (root mean square), or 0.38 eV without two partly finished cases. Diamond, SiC, GaN and ZnO were then set aside, as their barriers had been 0.6 to 1.2 eV off in separate checks of changing the contact, and on the other eleven it was 0.30 eV off, against 0.58 eV for predicting none, with barriers that were 0.16 eV too low on average, and nearly 0.4 eV on ZnS, ZnTe and CdTe. The difference between two contacts on one III–V crystal was worse than predicting none, and so was that between two nitrides or other such compounds on Si or Ge. On Ge, counting a later comparison, six of the seven contacts that were calculated under 0.35 eV measure 0.49 to 0.60. The ordered alloys, InAs, GaSb, AlSb, AlP, BP, BAs, BeTe, CdSe, the polar faces of CdS, compound contacts on any of these but Si and Ge, hole barriers, interface energies and the effect of changing the face are unchecked.", "properties": {"electron barrier": {"bar": "missed, with an error in a change of 0.42 eV, against a bar of 0.40 and 1.50 for predicting no change, once two partly finished cases are counted", "least_change_taken_as_resolved": "0.45 eV"}}, "failed": {"a barrier's change between two contacts on one III–V crystal": "an error in a change of 0.22 eV, against a bar of 0.40 and 0.17 for predicting no change", "a barrier's change between two nitrides or other such compounds on Si or Ge": "an error in a change of 0.36 eV, against a bar of 0.40 and 0.26 for predicting no change"}}, "notes": ["arsenic's chemical potential is against its layers as r²SCAN relaxed them, which lie much further apart than in grey arsenic", "every interface is clean and at 0 K; the search lets the outer 3 to 4 Å of each crystal mix, which for a reactive metal can take up most or all of the contact, as that may be only 11 Å thick", "the search is short and can miss the lowest arrangement, and the barriers have no image lowering or band bending", "the k-mesh is shifted to leave out the zone's centre, so states at a band's very edge aren't sampled; a negative barrier means that the Fermi level lies in the band, and its size is rough", "VASP supplied the band edges' small steps from the k-mesh to the true extrema, and the spin–orbit shift"], "caution": "Some of these results are doubtful; see the notes after them.", "electron_barrier_eV": 0.23, "hole_barrier_eV": 1.76, "hse06_band_gap_eV": 1.99, "interface_energy_J_per_m2": -0.72, "interface_energy_with_no_reservoir_J_per_m2": 0.36, "values_are": "means over the cells", "cells_without_a_result": 0, "barrier_standard_error_eV": 0.14, "barrier_standard_error_is": "from the 0.14 eV by which such a contact's cells usually scatter", "chemical_potentials_against_the_elements_eV": {"Al": -0.63, "As": -0.63, "Ca": -0.61, "Si": -0.61}, "cells": [{"contact_face": "(110)", "contact_strains_percent": [2.9, -2.3], "area_angstrom2": 45.6, "formula": "Al22As26Ca18Si12", "electron_barrier_eV": 0.23, "hole_barrier_eV": 1.76, "interface_energy_J_per_m2": -0.72, "k_mesh": [4, 4, 1], "largest_force_eV_per_angstrom": 0.047, "relaxation_settled": true, "thickest_mixed_layer_angstrom": 1.6, "contact_atoms": 30, "contact_atoms_over_3.6_angstrom_from_the_semiconductors": 20, "structure_from_the_learned_potential": {"lattice_angstrom": [[4.014, 5.676, 0.0], [-4.014, 5.676, 0.0], [1.994, 2.43, 39.843]], "species": ["Si", "Si", "Si", "Si", "Ca", "Ca", "Ca", "Ca", "As", "As", "Ca", "As", "As", "Al", "Al", "Al", "Al", "As", "As", "Al", "As", "Al", "As", "Al", "As", "Al", "As", "Al", "As", "Al", "As", "Al", "As", "Al", "As", "Al", "As", "Al", "As", "Al", "As", "Al", "As", "Al", "As", "Al", "As", "As", "As", "Al", "Al", "Al", "Al", "As", "As", "Ca", "As", "As", "Ca", "Ca", "Ca", "Ca", "Si", "Si", "Si", "Si", "Ca", "Ca", "Ca", "Ca", "Si", "Si", "Si", "Si", "Ca", "Ca", "Ca", "Ca"], "cartesian_positions_angstrom": [[0.004, 8.799, -16.047], [0.005, 3.123, -16.046], [2.011, 7.503, -15.383], [-2.003, 7.521, -15.37], [-2.001, 4.699, -14.338], [2.014, 4.668, -14.27], [0.101, 7.609, -12.832], [-0.098, 1.933, -12.829], [-0.109, 4.774, -12.269], [0.122, 10.45, -12.266], [2.014, 4.199, -10.65], [2.012, 7.197, -10.188], [-2.002, 7.26, -10.032], [-0.132, 5.846, -10.022], [-3.872, 5.849, -10.018], [2.01, 8.467, -8.097], [-2.004, 8.538, -7.917], [0.022, 9.959, -8.071], [-0.016, 4.283, -8.073], [0.0, 0.0, -6.021], [-2.007, 7.095, -6.021], [0.0, 5.676, -6.021], [2.007, 7.095, -6.021], [2.007, 2.838, -4.014], [0.0, 9.934, -4.014], [2.007, 8.514, -4.014], [0.0, 4.257, -4.014], [0.0, 0.0, -2.007], [-2.007, 7.095, -2.007], [0.0, 5.676, -2.007], [2.007, 7.095, -2.007], [-2.007, 8.514, 0.0], [0.0, 9.934, 0.0], [-2.007, 2.838, 0.0], [0.0, 4.257, 0.0], [0.0, 0.0, 2.007], [-2.007, 7.095, 2.007], [0.0, 5.676, 2.007], [2.007, 7.095, 2.007], [2.007, 2.838, 4.014], [0.0, 9.934, 4.014], [-2.007, 2.838, 4.014], [0.0, 4.257, 4.014], [0.0, 0.0, 6.021], [-2.007, 7.095, 6.021], [0.0, 5.676, 6.021], [2.007, 7.095, 6.021], [-0.024, 4.281, 8.071], [0.016, 9.955, 8.07], [-2.012, 8.54, 7.918], [2.004, 8.462, 8.098], [-3.88, 5.84, 10.018], [-0.143, 5.84, 10.02], [-2.013, 7.257, 10.029], [2.004, 7.189, 10.189], [2.002, 4.194, 10.668], [0.112, 10.455, 12.27], [-0.124, 4.78, 12.272], [-0.113, 1.946, 12.824], [0.092, 7.622, 12.831], [2.0, 4.934, 14.289], [-2.014, 4.961, 14.343], [2.0, 7.782, 15.386], [-2.015, 7.798, 15.387], [-0.005, 6.509, 16.076], [-0.01, 0.833, 16.076], [-0.003, 3.646, 17.27], [-0.01, 9.322, 17.27], [2.0, 6.689, 18.394], [-2.014, 6.689, 18.39], [2.0, 3.857, 19.637], [-2.015, 3.857, 19.634], [-0.007, 8.203, 20.225], [-0.007, 2.526, 20.225], [-0.007, 5.372, 21.469], [-0.007, 11.046, 21.471], [2.001, 8.414, 22.589], [-2.016, 8.415, 22.589]]}, "structure_relaxed_in_r2scan": {"lattice_angstrom": [[4.014, 5.676, 0.0], [-4.014, 5.676, 0.0], [1.994, 2.463, 39.847]], "species": ["Si", "Si", "Si", "Si", "Ca", "Ca", "Ca", "Ca", "As", "As", "Ca", "As", "As", "Al", "Al", "Al", "Al", "As", "As", "Al", "As", "Al", "As", "Al", "As", "Al", "As", "Al", "As", "Al", "As", "Al", "As", "Al", "As", "Al", "As", "Al", "As", "Al", "As", "Al", "As", "Al", "As", "Al", "As", "As", "As", "Al", "Al", "Al", "Al", "As", "As", "Ca", "As", "As", "Ca", "Ca", "Ca", "Ca", "Si", "Si", "Si", "Si", "Ca", "Ca", "Ca", "Ca", "Si", "Si", "Si", "Si", "Ca", "Ca", "Ca", "Ca"], "cartesian_positions_angstrom": [[0.003, 8.8, -16.032], [0.005, 3.124, -16.032], [2.011, 7.521, -15.391], [-2.003, 7.546, -15.37], [-2.003, 4.717, -14.343], [2.011, 4.687, -14.267], [0.096, 7.623, -12.884], [-0.089, 1.947, -12.883], [-0.124, 4.783, -12.259], [0.132, 10.46, -12.258], [2.01, 4.186, -10.682], [2.01, 7.178, -10.18], [-2.004, 7.255, -10.013], [-0.135, 5.842, -10.027], [-3.873, 5.843, -10.027], [2.008, 8.462, -8.114], [-2.005, 8.542, -7.923], [0.02, 9.963, -8.059], [-0.016, 4.286, -8.059], [0.0, 0.0, -6.021], [-2.007, 7.095, -6.021], [0.0, 5.676, -6.021], [2.007, 7.095, -6.021], [2.007, 2.838, -4.014], [0.0, 9.934, -4.014], [2.007, 8.514, -4.014], [0.0, 4.257, -4.014], [0.0, 0.0, -2.007], [-2.007, 7.095, -2.007], [0.0, 5.676, -2.007], [2.007, 7.095, -2.007], [-2.007, 8.514, 0.0], [0.0, 9.934, 0.0], [-2.007, 2.838, 0.0], [0.0, 4.257, 0.0], [0.0, 0.0, 2.007], [-2.007, 7.095, 2.007], [0.0, 5.676, 2.007], [2.007, 7.095, 2.007], [2.007, 2.838, 4.014], [0.0, 9.934, 4.014], [-2.007, 2.838, 4.014], [0.0, 4.257, 4.014], [0.0, 0.0, 6.021], [-2.007, 7.095, 6.021], [0.0, 5.676, 6.021], [2.007, 7.095, 6.021], [-0.024, 4.284, 8.058], [0.018, 9.96, 8.059], [-2.01, 8.544, 7.924], [2.004, 8.457, 8.115], [-3.878, 5.837, 10.025], [-0.146, 5.838, 10.025], [-2.012, 7.256, 10.011], [2.002, 7.174, 10.181], [2.0, 4.186, 10.694], [0.125, 10.458, 12.256], [-0.139, 4.782, 12.256], [-0.106, 1.945, 12.881], [0.089, 7.621, 12.882], [1.999, 4.922, 14.277], [-2.014, 4.949, 14.345], [1.999, 7.761, 15.392], [-2.015, 7.785, 15.384], [-0.01, 6.504, 16.053], [-0.006, 0.828, 16.052], [-0.005, 3.645, 17.268], [-0.012, 9.321, 17.268], [1.999, 6.699, 18.385], [-2.015, 6.698, 18.382], [1.999, 3.853, 19.646], [-2.016, 3.854, 19.644], [-0.008, 8.23, 20.219], [-0.009, 2.553, 20.217], [-0.009, 5.388, 21.477], [-0.009, 11.062, 21.48], [2.001, 8.443, 22.592], [-2.018, 8.443, 22.592]]}}], "notes_on_the_results": {"notes": ["in cell 1 the two interfaces together are rich in the semiconductor's anions, as the search could choose among a face's endings and add atoms; a real contact with fewer to draw on could have another barrier", "in its cell the two crystals have mixed, so the interface isn't abrupt: the barrier there is that of the mixed layer found, and not of the contact's own crystal and face, and the interface energy includes the heat of that reaction, as far as this thin cell and short search let it go", "the search could add or remove atoms at the chemical potentials given, as if from a reservoir, and the interface energy includes what that gained; had the two crystals been their only source, with pure elements left over, the same cells would give 0.36 J/m², or less if those elements reacted in turn"]}, "run_times": ["structure search with the learned potential PET-MAD, 6 runs (78 to 165 atoms): 371 to 1,025 s each on 16 vCPUs (AMD EPYC).", "r²SCAN relaxation in our DFT code (78 atoms): 39 s on 16 vCPUs (AMD EPYC).", "r²SCAN single point in our DFT code (78 atoms): 110 s on 16 vCPUs (AMD EPYC)."]}